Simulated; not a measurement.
{"formula": "Pd3Tl", "space_group": "I4/mmm", "property": "Seebeck coefficient against doping and temperature", "of": {"carriers": "holes"}, "method": {"name": "Boltzmann equation at a constant relaxation time, on r²SCAN's bands with spin–orbit coupling", "program": "The DFT code and BoltzTraP2 26.3.1", "known_error": "In our tests on six undoped semimetals at 300 K, it had the wrong sign in four, and missed the measured coefficients by 9 to 177 μV/K. In later tests with the DFT code on ScAs and WSi₂, whose bands overlap by over 1 eV, it had the right signs, and missed their small coefficients by up to 7 μV/K. Our only test on a doped crystal whose bands overlap by over 0.1 eV in r²SCAN was Cu₃SbSe₄, which is really a semiconductor, and there it missed measured coefficients by up to 340 μV/K."}, "notes": ["BoltzTraP2 interpolated the bands from 804 k-points that symmetry leaves distinct, and misses further points near the edges by about 7 meV.", "Each mass is that of one parabolic band with as many holes and the same conductivity or Seebeck coefficient. Those are of the holes alone, and count the undoped crystal's own among them.", "The values without an axis are for grains of all orientations side by side.", "While one sign of carrier conducts, the coefficient depends on how the relaxation time changes with energy, and not on its length. The second set of values has scattering in proportion to the density of states, which in doped crystals missed measurements by more, nearly always falling short, and sometimes had the wrong sign. Among undoped semimetals it had the measured sign in CoSi, NbP, NbAs, TaAs and ScAs, but on r²SCAN's bands not in Fe₂VAl.", "Doping only moves the Fermi level in the static crystal's bands, which is crude at 10²¹ per cm³. Phonon drag and polarons are left out, and whether the crystal can be so doped or so heated isn't calculated."], "caution": "Some of these results are doubtful; see the notes after them.", "structure": {"cell": {"a": 4.137, "c": 15.452}, "sites": [["Pd", "4c", 0, 0.5, 0], ["Pd", "4d", 0, 0.5, 0.25], ["Pd", "4e", 0, 0, 0.1257], ["Tl", "4e", 0, 0, 0.3746]], "relaxed_in": "r²SCAN", "starting_structure": "a calculated one from the Materials Project"}, "values": {"net_doping_per_cm3": [1e+18, 1e+19, 1e+20, 1e+21], "seebeck_coefficient_microvolt_per_K": {"300 K": [6, 6, 5, -2], "600 K": [3, 3, 3, 3], "900 K": [-12, -12, -11, -3]}, "seebeck_coefficient_with_scattering_by_density_of_states_microvolt_per_K": {"300 K": [-23, -24, -25, -46], "600 K": [-39, -40, -41, -60], "900 K": [-44, -44, -46, -61]}, "seebeck_coefficient_by_axis_microvolt_per_K": {"a": {"300 K": [2, 2, 1, -3], "600 K": [0, 0, 0, 2], "900 K": [-9, -9, -8, -1]}, "c": {"300 K": [15, 15, 15, 3], "600 K": [10, 10, 10, 7], "900 K": [-21, -21, -19, -9]}}, "conductivity_over_relaxation_time_1e18_per_ohm_m_s": {"300 K": [130, 130, 130, 130], "600 K": [120, 120, 120, 130], "900 K": [130, 130, 130, 130]}, "conductivity_over_relaxation_time_by_axis_1e18_per_ohm_m_s": {"a": {"300 K": [130, 130, 140, 130], "600 K": [130, 130, 130, 130], "900 K": [140, 140, 140, 140]}, "c": {"300 K": [110, 110, 110, 120], "600 K": [100, 100, 100, 110], "900 K": [110, 110, 110, 110]}}, "undoped_seebeck_coefficient_microvolt_per_K": {"300 K": 6, "600 K": 3, "900 K": -12}, "undoped_seebeck_coefficient_with_scattering_by_density_of_states_microvolt_per_K": {"300 K": -23, "600 K": -39, "900 K": -44}, "undoped_seebeck_coefficient_by_axis_microvolt_per_K": {"a": {"300 K": 2, "600 K": 0, "900 K": -9}, "c": {"300 K": 15, "600 K": 10, "900 K": -21}}, "undoped_conductivity_over_relaxation_time_1e18_per_ohm_m_s": {"300 K": 120, "600 K": 120, "900 K": 130}, "undoped_conductivity_over_relaxation_time_by_axis_1e18_per_ohm_m_s": {"a": {"300 K": 130, "600 K": 130, "900 K": 140}, "c": {"300 K": 110, "600 K": 100, "900 K": 110}}, "undoped_carriers_of_each_sign_per_cm3": {"300 K": 6.7e+20, "600 K": 8.1e+20, "900 K": 1.1e+21}, "fermi_level_below_the_valence_band_top_eV": {"300 K": [0.3, 0.3, 0.31, 0.37], "600 K": [0.28, 0.28, 0.28, 0.34], "900 K": [0.24, 0.25, 0.25, 0.3]}, "conductivity_mass_in_electron_masses": {"300 K": [0.29, 0.29, 0.3, 0.43], "600 K": [0.39, 0.39, 0.41, 0.56], "900 K": [0.58, 0.58, 0.6, 0.74]}, "seebeck_mass_in_electron_masses": {"300 K": [1.1, 1.1, 1.1, 0.99], "600 K": [1.2, 1.2, 1.2, 1.3], "900 K": [1.4, 1.4, 1.4, 1.6]}, "highest_power_factor_over_relaxation_time_1e10_W_per_m_K2_s": {"300 K": 0.39, "600 K": 0.15}, "doping_at_that_power_factor_per_cm3": {"300 K": 1e+17, "600 K": 5e+20}, "seebeck_coefficient_at_that_power_factor_microvolt_per_K": {"300 K": 6, "600 K": 4}, "overlap_of_these_bands_eV": 0.58}, "ground_state": {"method": "r²SCAN", "program": "dft", "energy_above_hull_meV_per_atom": 0, "magnetic_order": "none"}, "notes_on_the_results": {"notes": ["The undoped crystal's own electrons and holes change the coefficient by 10 μV/K or more up to 10²¹ per cm³ at 300 K, up to 10²¹ at 600 K and up to 10²¹ at 900 K, and the second set's often at heavier doping and lower temperature too. Those values, of which some even have their sign reversed, hang on the overlap, and on giving electrons and holes the same relaxation time.", "The bands have an overlap of 0.58 eV, against an overlap of 0.69 eV without spin–orbit coupling. A narrow gap or an overlap can change much with the method, and these results with it.", "Within 0.3 eV of their top, the valence bands have maxima at a point near k = (0.14, 0.14, 1) (4 valleys). Here k is in the reciprocal axes of the conventional cell. Valleys with a barrier of under 15 meV between them count as one.", "If the real crystal has a gap, even HSE06 may leave it too narrow or closed, since the structure was relaxed without one, which can move the bonds that set it.", "The undoped values hang on the overlap, and the coefficient above all on the assumption that electrons and holes have the same relaxation time. At 300 and 600 K the two sets disagree even in its sign, so the bands alone don't settle it.", "The highest power factor is sought among the dopings of 10¹⁷ to 10²¹ per cm³ that give the coefficient the carriers' own sign, and leave the Fermi level within 0.5 eV of the overlap. At 300 K it is still rising at one of those limits. At 900 K there is no such doping. At 300 and 600 K its coefficient is under 100 μV/K in size, so the carriers' own conduction of heat would leave a poor thermoelectric."]}, "run_times": {"this_property": ["r²SCAN+SOC single point with band energies, 4 runs (8 atoms, 400 k-points): from 11 s (bands at 48 k-points) to 34 s (bands at 263 k-points) on 16 vCPUs (AMD EPYC), summing to 1.8 min.", "BoltzTraP2, band interpolation and Boltzmann transport (8 atoms, 18 bands, 804 irreducible k-points): 36 s on 4 vCPUs (Intel Xeon).", "BoltzTraP2, band interpolation and search for valleys (8 atoms, 18 bands, 804 irreducible k-points): 25 s on 4 vCPUs (Intel Xeon).", "Together these used 33 vCPU-minutes."]}}